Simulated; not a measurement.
{"formula": "Ga2GeTe", "space_group": "I-42d", "property": "piezoelectric response", "method": {"name": "r²SCAN+rVV10, from the Berry phases and stresses of strained cells, the Born charges and the vibrations at Γ, at 0 K, with the response to a field in r²SCAN", "program": "dft", "known_error": "In our tests of r²SCAN on three crystals like wurtzite, d₃₃ was 2 to 20% from the measured one, and a soft crystal's coefficients, or those whose electrons' and atoms' parts largely cancel, can be much further off."}, "notes": ["The coefficients are the independent ones of one domain, in Voigt's notation, with x along a and y in the plane of a and b. e is for a held strain, and d for a free crystal.", "The values leave out spin–orbit coupling.", "The remaining notes are on the crystal's structure and ground state.", "Without spin–orbit coupling, a narrow gap in r²SCAN+rVV10 of a compound of Sb, Te, Hg or Tl can be too wide as well as too narrow.", "With spin–orbit coupling a gap in r²SCAN+rVV10 is usually too narrow, so it needn't be nearer the real one than the gap without."], "values": {"largest_longitudinal_e_C_per_m2": 0.39, "largest_longitudinal_d_pC_per_N": 4.6, "largest_shear_d_pC_per_N": 8.5, "size_of_hydrostatic_d_pC_per_N": 0.0, "largest_longitudinal_g_mV_m_per_N": 31.5, "largest_thickness_coupling_k2_percent": 0.9, "largest_shear_thickness_coupling_k2_percent": 1.9, "largest_clamped_film_e31f_C_per_m2": 0.36, "largest_harvesting_figure_GPa": 0.9, "e_C_per_m2": {"e14": 0.33, "e36": 0.36}, "d_pC_per_N": {"d14": 7.6, "d36": 8.5}, "elastic_constants_GPa": {"C11": 86.5, "C12": 40.6, "C13": 39.5, "C33": 89.0, "C44": 42.7, "C66": 42.9}}, "structure": {"cell": {"a": 5.934, "c": 11.883}, "sites": [["Ga", "8d", 0.2056, 0.25, 0.125], ["Ge", "4a", 0, 0, 0], ["Te", "4b", 0, 0, 0.5]], "relaxed_in": "r²SCAN+rVV10", "starting_structure": "a calculated one from the Alexandria database"}, "ground_state": {"method": "r²SCAN+rVV10", "program": "dft", "energy_above_hull_meV_per_atom": 0, "magnetic_order": "none"}, "notes_on_the_results": {"notes": ["The longitudinal e is largest in size along (x, y, z) = (0.58, 0.58, 0.58), at +0.39 C/m². Of that, +0.90 comes from the electrons with the atoms held, and −0.51 from the atoms' shifts.", "A plate's most nearly longitudinal thickness vibration has a coupling k² of up to 0.9%, with the plate's normal along (x, y, z) = (0.58, 0.58, 0.58). Along it, the static permittivity with the cell held is 16.1, and the stiffness against stretching is 113 GPa. A shear thickness vibration's k² is up to 1.9%, with the normal along (x, y, z) = (0.70, 0.00, 0.71).", "In a film that its substrate holds in the plane, the transverse coefficient e₃₁,f, which is the charge on its faces for a stretch in the plane, is up to 0.36 C/m² in size, with the film's normal along c. The harvesting figure e₃₁,f²/ε is up to 0.9 GPa, with the normal along c, where the film's relative permittivity is 15.7.", "In size, the largest longitudinal d is 4.6 pC/N, along (x, y, z) = (0.58, 0.58, 0.58). The largest voltage coefficient g of a plate with electrodes on its faces, which is d over the free crystal's permittivity, both along its normal, is 31.5 mV m/N, along (x, y, z) = (0.58, 0.58, 0.58). The largest shear coefficient of any cut is 8.5 pC/N in size, with the field along c, and the shear in the plane normal to the field. The crystal isn't polar, so an equal pressure on all sides gives no polarisation."]}, "run_times": {"this_property": ["r²SCAN+rVV10 finite-difference Γ-point phonons with their ground state (8 atoms, 200 k-points): 1.8 min on 16 vCPUs (AMD EPYC).", "r²SCAN DFPT permittivity and Born charges with their ground state (8 atoms, 200 k-points, 2,240-point k-mesh for the field's response in a reduced basis): 20 min on 32 vCPUs (AMD EPYC).", "r²SCAN+rVV10 single point with Berry-phase polarisation (8 atoms, 8×8×8 k-mesh): 2.4 min on 4 vCPUs (Intel Xeon).", "r²SCAN+rVV10 single point with Berry-phase polarisation, 4 runs (8 atoms, 8×8×8 k-mesh): 41 to 62 s each on 16 vCPUs, summing to 3.4 min.", "Together these used 12 vCPU-hours."]}}